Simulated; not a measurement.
{"formula": "PtIn2", "space_group": "Fm-3m", "property": "pair of antisites", "of": {"defect": "In and Pt on each other's sites", "charge": 0}, "method": {"name": "r²SCAN supercell, relaxed in a fixed cell", "program": "dft", "known_error": "It wasn't checked against measurement; in seven tests a larger cell changed it by up to 0.34 eV, and may change it by more where the two atoms aren't neighbours or leave their sites."}, "notes": ["Two nearby atoms of unlike elements, from among In and Pt, were exchanged in a supercell of 48 atoms that repeats every 11.1 Å, and all atoms were relaxed in the fixed cell.", "The values leave out spin–orbit coupling."], "values": {"energy_to_exchange_two_nearby_atoms_eV": 2.59}, "structure": {"cell": {"a": 6.404}, "sites": [["Pt", "4a", 0, 0, 0], ["In", "8c", 0.25, 0.25, 0.25]], "relaxed_in": "r²SCAN", "starting_structure": "a measured one from the Crystallography Open Database"}, "ground_state": {"method": "r²SCAN", "program": "dft", "energy_above_hull_meV_per_atom": 0, "magnetic_order": "none"}, "notes_on_the_results": {"notes": ["The pair is In–Pt (2.77 Å), whose exchange takes 2.59 eV.", "The mean distance to the atoms that were nearest to each site goes from 2.77 to 2.74 Å with Pt on In's site and from 2.77 to 2.93 Å with In on Pt's site.", "A learned potential (PET-OMat) gave DFT its first guess, and found no other low minimum by pushing the atoms around this pair, leaving aside any in which it goes back."]}, "run_times": {"this_property": ["The learned potential PET-OMat, relaxations of a supercell with an antisite pair (48 atoms, 1 defect position): 15 s on 16 vCPUs (Intel Xeon).", "r²SCAN relaxation in a fixed cell, 2 runs (48 atoms, 3×3×3 k-mesh): 3.2 min (3 steps) and 3.8 min (5 steps) on 16 vCPUs.", "r²SCAN single point, 3 runs (48 atoms): from 1.8 min (3×3×3 k-mesh, spin-polarised) to 2.8 min (6×6×6 k-mesh) on 16 vCPUs (AMD EPYC), summing to 6.5 min.", "r²SCAN single point, 2 runs (3 atoms): 2 s (432 k-points) and 6 s (3,456 k-points) on 4 vCPUs (Intel Xeon).", "Together these used 3.7 vCPU-hours.", "Its runs, timed or not, include those on the perfect crystal."]}}